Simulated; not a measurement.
{"formula": "Y7Pd2Pt2", "space_group": "Imm2", "property": "electric field gradients and quadrupole couplings", "method": {"name": "r²SCAN", "program": "our DFT code", "known_error": "These runs use our DFT code's usual PAW data, as the ground state did."}, "notes": ["The gradients are for atoms at rest. Vzz is the tensor's principal value of largest size. A coupling is the size of eQVzz/h, for the isotope's tabulated quadrupole moment Q (Stone, IAEA, INDC(NDS)-0833, 2021). A site's number counts its element's sites in the structure's order.", "Spin–orbit coupling is left out, which can move the gradients at and beside Pt. In our tests it moved some heavy elements' by next to nothing, and Bi's in Bi₂Se₃ by over half.", "We haven't compared a gradient at Pt with measurement, so the known error doesn't cover it.", "The gradients are those of the magnetic state, whose order, uneven filling of the orbitals or slight distortion can give a site a gradient or an asymmetry that the structure's symmetry forbids. Where it makes a site's atoms differ, the largest is given. An NQR line leaves out the hyperfine field of that order, which would split it."], "caution": "Some of these results are doubtful; see the notes after them.", "structure": {"cell": {"a": 3.814, "b": 15.47, "c": 9.553}, "sites": [["Y", "2a", 0, 0, 0], ["Y", "4d", 0, 0.1149, 0.3807], ["Y", "4d", 0, 0.3056, 0.5884], ["Y", "4d", 0, 0.3772, 0.2307], ["Pd", "2a", 0, 0, 0.6247], ["Pd", "2b", 0, 0.5, 0.7219], ["Pt", "4d", 0, 0.2402, 0.8801]], "relaxed_in": "r²SCAN", "starting_structure": "a calculated one from the Alexandria database"}, "values": {"sites": {"Y1": {"Vzz_1e21_V_per_m2": 2.92, "asymmetry": 0.17}, "Y2": {"Vzz_1e21_V_per_m2": 4.09, "asymmetry": 0.26}, "Y3": {"Vzz_1e21_V_per_m2": -5.37, "asymmetry": 0.18}, "Y4": {"Vzz_1e21_V_per_m2": 7.59, "asymmetry": 0.01}, "Pd1": {"Vzz_1e21_V_per_m2": -6.73, "asymmetry": 0.81, "isotope": "105Pd", "quadrupole_coupling_size_MHz": 107, "highest_NQR_line_MHz": 29.3}, "Pd2": {"Vzz_1e21_V_per_m2": -7.77, "asymmetry": 0.19, "isotope": "105Pd", "quadrupole_coupling_size_MHz": 124, "highest_NQR_line_MHz": 37.0}, "Pt": {"Vzz_1e21_V_per_m2": -20.6, "asymmetry": 0.81, "Vzz_axis": "at 87° to its shortest bond (to Y)"}}}, "ground_state": {"method": "r²SCAN", "program": "our DFT code", "energy_above_hull_meV_per_atom": 49, "magnetic_order": "antiferromagnetic", "kind_of_order_is_decided_in_this_method": false}, "notes_on_the_results": {"notes": ["By Löwdin's projections in our DFT code, Pt's d orbitals hold 9.00 electrons, and dxy + dx²−y² − (dxz + dyz)/2 − dz² is 0.00, with z along the axis of Vzz. These counts move charge from anions to cations, so they compare only between sites with like neighbours, and to about 0.03 electron. A positive imbalance makes Vzz more positive, but uneven p orbitals, which aren't counted, often outweigh it.", "The gradient at Pd1, Pd2 and Pt is what is left of large parts that cancel. In our repeats of gradients over 0.3 × 10²¹ V/m² that passed our other checks, our DFT code's and VASP's sizes differed by over a quarter at 3 of 36 sites of Pd.", "At Y1, Y2, Y3, Y4, Pd1 and Pd2, a coarser mesh of k-points may change the gradient by up to a quarter, or by 0.04 × 10²¹ V/m² where it is small.", "Where the asymmetry is near 1, Vzz's sign and axis say little.", "The remaining notes are on the crystal's structure and ground state.", "The magnetic order is undecided, since the lowest states are too close to rank with confidence. DFT often gives a metal weak moments that the real one lacks, so this one's may not be real."]}, "run_times": {"this_property": ["Our DFT code, r²SCAN single point with electric field gradients (22 atoms, 330 k-points, spin-polarised): 20 min on 16 vCPUs (Intel Xeon).", "Our DFT code, r²SCAN single point with electric field gradients on a coarser k-mesh as a check (22 atoms, 160 k-points, spin-polarised): 8.3 min on 16 vCPUs (Intel Xeon).", "Our DFT code, r²SCAN single point (22 atoms, 160 k-points, spin-polarised): 6.7 min on 16 vCPUs (AMD EPYC).", "Together these used 9.4 vCPU-hours."]}}